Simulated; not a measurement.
{"formula": "VRh5Pt6", "space_group": "Immm", "property": "Bader charges", "method": {"name": "r²SCAN, with Bader's analysis of the density", "program": "our DFT code", "known_error": "In our tests on over 100 crystals, our DFT code's and VASP's mean charges of an element differed by 0.01 e in the median, and by about 0.3 e at most, in perchlorates, where our DFT code's match a calculation with all the electrons."}, "notes": ["Sites are numbered by element in the order of the structure's list, and are given only where an element's atoms differ by 0.05 e or more.", "A Bader charge is not an oxidation state: in a salt it's usually smaller, and in an alloy it also counts how the atoms share the space.", "Our own script averages the atoms' charges, and gives any maximum of the density on a bond between two like atoms of a non-metal or metalloid to those atoms.", "Electrons between the atoms, as in an electride, count as an atom's unless the density has a maximum there.", "The values leave out spin–orbit coupling."], "caution": "The crystal's structure or ground state is in some doubt; see the notes after the results.", "structure": {"cell": {"a": 3.846, "b": 7.771, "c": 11.571}, "sites": [["V", "2a", 0, 0, 0], ["Rh", "2d", 0.5, 0, 0.5], ["Rh", "4i", 0, 0, 0.3384], ["Rh", "4j", 0.5, 0, 0.161], ["Pt", "4h", 0, 0.2577, 0.5], ["Pt", "8l", 0, 0.2463, 0.1663]], "relaxed_in": "r²SCAN", "starting_structure": "a calculated one from the Alexandria database"}, "values": {"mean_charges_e": {"V": 1.42, "Rh": 0.1, "Pt": -0.32}, "charges_of_unlike_sites_e": {"Rh1": 0.17, "Rh2": 0.15, "Rh3": 0.01, "Pt1": -0.35, "Pt2": -0.3}, "mean_basin_volumes_Å3": {"V": 8.8, "Rh": 13.7, "Pt": 15.9}}, "ground_state": {"method": "r²SCAN", "program": "our DFT code", "energy_above_hull_meV_per_atom": 40, "magnetic_order": "ferrimagnetic", "kind_of_order_is_decided_in_this_method": false}, "notes_on_the_results": {"notes": ["The remaining notes are on the crystal's structure and ground state.", "The magnetic order is undecided, since the lowest states are too close to rank with confidence. DFT often gives a metal weak moments that the real one lacks, so this one's may not be real.", "Spin–orbit coupling takes the ground state's largest spin moment from 0.44 to 0.22 μB."]}, "run_times": {"this_property": ["Our DFT code, r²SCAN single point with Bader charges (12 atoms, 540 k-points, spin-polarised): 71 s on 16 vCPUs (AMD EPYC)."]}}